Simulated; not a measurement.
{"formula": "Fe5Al2Si", "space_group": "I4/mmm", "property": "relaxed structure and formation energy", "method": {"name": "r²SCAN", "program": "dft", "known_error": "On magnetic metals in our tests, it missed measured formation enthalpies by 0.08 eV per atom and volumes by 2% on average. Its competing phases and elements may have used one too. Put on one zero, their energies agreed within 0.13 meV per atom in nine of ten, but about one magnetic run in fifty ended in another state."}, "notes": ["A learned potential took the relaxation's first steps, and DFT finished it. No distortion of lower symmetry was looked for, except any that an order of spins or orbitals brings, so the crystal may be unstable against one.", "The hull is built from a list of measured and predicted phases of these elements, in the same method. Most of those were relaxed by a learned potential and then loosely by DFT, which in a few left the potential's cell as it was.", "In our tests the cohesive energies of 22 transition metals missed by 0.4 eV per atom on average, and a compound carries its elements' errors in proportion.", "The states at the Fermi level are averaged over about 0.1 eV.", "A label such as Fe1 counts that element's sites, in the structure's order.", "The formation energy is relative to ferromagnetic bcc Fe, fcc Al and diamond Si.", "r²SCAN puts the magnetic metals Cr, Fe and Co too low in energy beside many of their compounds, so one that has been made can seem unstable, most of all where that element is among its competing phases. In our tests, the formation energies of CoSb, Co₂P, Zr₂Co, HfCo₂, FeGe, FeSi and Cr₃Si lay about 0.1 to 0.2 eV per atom above measured ones, but those of Pt's alloys with Cr or Fe (CrPt₃, FePt, FePt₃ and Fe₃Pt) lay about as far below.", "r²SCAN can give a metal moments that are too large, or that the real one lacks, and can choose the wrong order."], "caution": "Some of these results are doubtful; see the notes after them.", "structure": {"cell": {"a": 4.201, "c": 10.755}, "sites": [["Fe", "2a", 0, 0, 0], ["Fe", "8g", 0, 0.5, 0.1146], ["Al", "4e", 0, 0, 0.2475], ["Si", "2b", 0, 0, 0.5]], "relaxed_in": "r²SCAN", "before_relaxation": {"source": "a calculated one from the Alexandria database", "space_group": "I4/mmm", "cell": {"a": 3.971, "c": 11.335}, "sites": [["Fe", "2a", 0, 0, 0], ["Fe", "8g", 0, 0.5, 0.118], ["Al", "4e", 0, 0, 0.2495], ["Si", "2b", 0, 0, 0.5]]}}, "values": {"formation_energy_eV_per_atom": -0.162, "energy_above_hull_meV_per_atom": 85, "cohesive_energy_eV_per_atom": 4.56, "band_gap_eV": 0.0, "states_at_fermi_level_per_eV_per_atom": 0.5, "unenhanced_sommerfeld_coefficient_mJ_per_K2_per_mol_of_atoms": 1.18, "density_g_per_cm3": 6.32, "volume_Å3_per_atom": 11.86, "magnetic_order": "antiferromagnetic", "kind_of_order_is_decided_in_this_method": false, "net_moment_μB_per_formula_unit": 0.0, "dimensions_of_bonding": 3, "is_polar": false, "nearest_neighbours_Å": {"Fe–Fe": 2.44, "Fe–Si": 2.44, "Fe–Al": 2.54}, "neighbours": {"Fe1": "8 Fe at 2.44 Å and 2 Al at 2.66 Å", "Fe2": "8 Fe (3 at 2.44 to 2.46 and 5 at 2.91 to 2.97 Å), 2 Si at 2.44 Å and 4 Al (2 at 2.54 and 2 at 2.57 Å)", "Al": "9 Fe (4 at 2.54, 4 at 2.57 and 1 at 2.66 Å), 1 Si at 2.72 Å and 4 Al at 2.97 Å", "Si": "8 Fe at 2.44 Å and 2 Al at 2.72 Å"}, "lowest_mixture_of_other_formulas": [{"formula": "Fe2Al", "space_group": "P-3m1", "share_of_atoms": 0.682, "formation_energy_eV_per_atom": -0.227, "structure_is_from": "Alexandria"}, {"formula": "Fe6AlSi5", "space_group": "Immm", "share_of_atoms": 0.273, "formation_energy_eV_per_atom": -0.302, "structure_is_by_analogy": true}, {"formula": "Fe3Si", "space_group": "Pm-3n", "share_of_atoms": 0.045, "formation_energy_eV_per_atom": -0.217, "structure_is_from": "our own calculations"}], "energy_above_that_mixture_meV_per_atom": 85}, "notes_on_the_results": {"notes": ["Another structure of this formula, one from Alexandria in space group I4/mmm too, with much the same sites but 3% larger in volume, lies 27 meV per atom below the crystal. That structure has a formation energy of −0.190 eV per atom and 12.2 Å³ per atom, and is listed with 8 atoms in its primitive cell. On its own mesh of k-points, that structure's gap is zero in r²SCAN.", "The Fe₃Si in the mixture lies 15 meV per atom below a measured form, which is in space group Fm-3m (COD 9015475).", "The magnetic order is undecided, since the lowest states are too close to rank with confidence.", "Against the structure on which the magnetic orders were first compared, the lowest one's relaxation shifts atoms by up to 0.05 Å."]}, "run_times": {"relaxation_and_ground_state": ["The learned potential PET-OMat, first guess at the structure, which DFT may not use (8 atoms): 8 s on 4 vCPUs (AMD EPYC).", "r²SCAN single point, 20 runs: from 7 s (8 atoms, 100 k-points, spin-polarised) to 36 s (8 atoms, 1,125 k-points, spin-polarised) on 4 vCPUs (AMD EPYC), summing to 4.8 min.", "r²SCAN single point, 7 runs (16 atoms, spin-polarised): from 6 s (196 k-points, light settings) to 10 s (432 k-points) on 16 vCPUs (AMD EPYC), summing to 60 s.", "r²SCAN relaxation, 9 runs (spin-polarised): from 8 s (8 atoms, 400 k-points, 7 steps) to 35 s (16 atoms, 200 k-points, 8 steps) on 16 vCPUs (AMD EPYC), summing to 3.0 min.", "r²SCAN single point (8 atoms, 288 k-points, spin-polarised, light settings): 16 s on 4 vCPUs (AMD EPYC).", "r²SCAN single point with band energies (16 atoms, 432 k-points, bands at 115 k-points, spin-polarised): 17 s on 16 vCPUs (AMD EPYC).", "Together these used 89 vCPU-minutes."]}}